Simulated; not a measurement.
{"formula": "FeInCrF6", "space_group": "C2", "property": "piezoelectric response", "method": {"name": "r²SCAN+U (U = 2.5 eV on Fe and 1 eV on Cr), from the Berry phases and stresses of strained cells, the Born charges and the vibrations at Γ, at 0 K", "program": "dft", "known_error": "In our tests of r²SCAN on three crystals like wurtzite, d₃₃ was 2 to 20% from the measured one, and a soft crystal's coefficients, or those whose electrons' and atoms' parts largely cancel, can be much further off; none of those tests was on a magnet."}, "notes": ["The remaining notes are on the crystal's structure and ground state.", "The crystal's structure is within 0.1 Å of space group P312.", "In our tests on five chlorides and bromides, the gap in r²SCAN with a U was up to 1.5 eV too narrow. We have tested no fluoride, whose gap may be several eV too narrow.", "r²SCAN+U can choose the wrong magnetic order, or give one to a crystal that really has none.", "With a U, an order of the d orbitals can distort a crystal far more than it really does."], "caution": "Some of these results are doubtful; see the notes after them.", "structure": {"cell": {"a": 5.353, "b": 9.336, "c": 5.893, "beta": 90.18}, "sites": [["Fe", "2a", 0, 0, 0], ["In", "2b", 0, 0.6639, 0.5], ["Cr", "2a", 0, 0.3327, 0], ["F", "4c", 0.1257, 0.1765, 0.8201], ["F", "4c", 0.1631, 0.4732, 0.8163], ["F", "4c", 0.1975, 0.8448, 0.8243]], "relaxed_in": "r²SCAN+U (U = 2.5 eV on Fe and 1 eV on Cr)", "starting_structure": "a calculated one from the Alexandria database"}, "values": {"largest_longitudinal_e_C_per_m2": null, "largest_longitudinal_d_pC_per_N": null, "largest_shear_d_pC_per_N": null, "size_of_hydrostatic_d_pC_per_N": null, "largest_longitudinal_g_mV_m_per_N": null, "largest_thickness_coupling_k2_percent": null, "largest_shear_thickness_coupling_k2_percent": null, "largest_clamped_film_e31f_C_per_m2": null, "largest_harvesting_figure_GPa": null, "e_C_per_m2": null, "d_pC_per_N": null}, "ground_state": {"method": "r²SCAN+U", "program": "dft", "energy_above_hull_meV_per_atom": 43, "magnetic_order": "ferromagnetic", "kind_of_order_is_decided_in_this_method": false}, "notes_on_the_results": {"notes": ["No reliable coefficients were found. A vibration at Γ is imaginary, at 28i cm⁻¹, so in r²SCAN+U the crystal would distort, unless zero-point motion or heat holds it. The response to a strain is given only at a minimum. That vibration's kinetic energy is 71% F and 21% In. Moving the atoms along the vibration at 28i cm⁻¹ would lower the space group to P1.", "The remaining notes are on the crystal's structure and ground state.", "The crystal's relaxation began in space group P312 with 9 atoms in the primitive cell, and didn't keep that symmetry.", "The magnetic order is undecided, since the lowest states are too close to rank with confidence.", "The gap depends on the order: in r²SCAN+U and on the same k-points, another state, with opposed spins and no net moment, has a gap that is 0.15 eV wider."]}, "run_times": {"this_property": ["r²SCAN+U finite-difference Γ-point phonons with their ground state (9 atoms, 60 k-points, spin-polarised): 9.7 min on 16 vCPUs (AMD EPYC).", "r²SCAN+U single point with Berry-phase polarisation, 28 runs (9 atoms, 100 k-points, spin-polarised): 28 to 58 s each on 4 vCPUs (AMD EPYC), summing to 22 min.", "HSE06 single point (9 atoms, 3×3×3 k-mesh, spin-polarised): 75 s on 16 vCPUs (AMD EPYC).", "HSE06 DFPT permittivity and Born charges with their ground state (9 atoms, 3×3×3 k-mesh, further k-points of its own for the field's response, spin-polarised): 3.0 min on 16 vCPUs (AMD EPYC).", "Together these used 5.2 vCPU-hours."]}}